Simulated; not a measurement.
{"reaction": "[Au(C₂O₄)(H₂O)₂]⁺ + C₂O₄²⁻ ⇌ [Au(C₂O₄)₂]⁻ + 2 H₂O", "what": "Binding of C₂O₄²⁻, to give Au(III) with 2 × oxalate, at a net charge of −1", "ligand": {"name": "oxalate", "as_a_neutral_molecule": "C₂H₂O₄", "SMILES_without_its_movable_protons,_and_with_its_donors_numbered": "[O-:1]C(=[O:2])C([O-:3])=[O:4]"}, "about": "An equilibrium in water at 25 °C and infinite dilution, of the sort that decides what wet etches, cleans and polishes dissolve and keep in solution. A complex here has one central atom, and is given in its lowest form found, with whatever number of bound waters that has. Ions and ligands are crossed to fill series, so many of these species would really precipitate, polymerise or react further, or form too slowly to be seen, and none of that is considered.", "series": ["Binding of C₂O₄²⁻, to give M(III) with 2 × oxalate, at a net charge of −1", "Binding of L, with a charge of −2, to give Au(III) with 2 × L, at a net charge of −1", "Binding of C₂O₄²⁻, to give Au(III) with n × oxalate, at a net charge of +3 − 2n"], "method": {"solvent": "There are two models of the water, both inside a continuum. The fuller one gives each solute 12 explicit outer waters, beyond any that are bound to its centre. The other has no outer waters. The continuum has no hydrogen bonds, and hydrates small or highly charged ions too weakly, so without outer waters a reaction that neutralises charge is often too favourable by many powers of ten.", "structures": "The learned potential OrbMol-v2, with a cheap continuum and corrections from DFT, searched the number of bound waters, the donors, the protons' places, the shape and the conformation. The lowest forms were then relaxed in B3LYP-D4 by PySCF, in C-PCM water with SMD's radii, with def2-SVP on H to F, def2-TZVP on heavier atoms (less the main groups' f functions), and diffuse functions on N, chalcogens and halogens. They were ranked by their free energy in ωB97M-V, the main method, less 8 kJ/mol for each bound water, which is our estimate of its gain from outer waters. The lowest was given outer waters, as were any close second and any likely form with one or two more bound waters, which may last only among outer ones. The lowest of those was then taken, by that method and the potential's vibrations, or by DFT's own where those were in doubt. It's used in every method. The model with no outer waters uses the form from which that cluster was begun, which needn't be its own lowest. Except under its clusters, a species is described below as it is with no outer waters.", "outer_waters": "The learned potential searched about 250 arrangements of the outer waters on that form, and B3LYP-D4 relaxed the whole of the likeliest cluster in which the solute keeps its protons and ligands. Its vibrations are from one-sided differences of DFT's forces, less the potential's estimate of their anharmonic error. A solute X has the chemical potential of X(H₂O)₁₂, less that of (H₂O)₁₂ at a twelfth of the liquid's concentration. One minimum so stands for the liquid's many arrangements. Bound waters may come off as it relaxes, which leaves more than 12 outer ones, and those further ones are subtracted at water's own chemical potential. The solute's conformation isn't searched again among the waters, so it may keep an inner hydrogen bond that they would really open. A free ligand, or an ion with only water's ligands, usually has the mean of two or three independent searches. Any CCSD(T) value with outer waters is ωB97M-V's, plus what CCSD(T) changes in the reaction without them, in which each proton is for this counted as H₃O⁺ less H₂O. There is none if a species has another form among the waters.", "free_energies": "All methods share the terms for nuclear motion: a rigid rotor with B3LYP-D4's unscaled harmonic vibrations, from differences of its forces, with Grimme's free-rotor entropy for modes under about 100 cm⁻¹. Small imaginary wavenumbers, which waters' nearly free turns often give, count as real. The terms include the spin's multiplicity and the symmetry number, which for a complex and its clusters is that of its donors on the nearest ideal polyhedron, halved if it's chiral and its ligand isn't. A linear complex has the whole molecule's, if that is larger. Other forms, conformers and orbital degeneracy aren't counted. Solutes are at 1 mol/L, and water is the pure liquid.", "stand_ins": "So it searched again, with a closed-shell element standing in for the centre, for the forms and outer waters of [Au(C₂O₄)₂]⁻. DFT relaxed both results with the real element, and the second was taken if it was clearly lower or a new form.", "energies": "Final energies are single points by PySCF, in the def2-TZVPD basis with density fitting, in SMD's continuum of water at 25 °C, with SMD18's radii for Br and I and at least 2 Å for each metal. Elements past Kr have def2's scalar-relativistic core potentials, and there is no other relativity, no spin–orbit coupling and no counterpoise correction. The second continuum is C-PCM, with 1.2 times the van der Waals radii (1.32 Å for H, and at least 2.4 Å for metals) and no surface tensions. The values in a vacuum are on the same structures. There most ions with two or more negative charges don't bind their last electrons, which only the basis holds in. CCSD(T) is a composite estimate of its basis limit in a vacuum, with ωB97M-V's solvation energy added: Hartree–Fock in quadruple zeta, MP2's correlation extrapolated from triple and quadruple zeta (both by PySCF), and Psi4's DLPNO-CCSD(T) less its local MP2 in triple zeta, with its normal cut-offs, but for a tight one on pairs and looser ones on triples. The bases are jun-cc-pV(n+d)Z for H, B to F and Al to Cl, cc-pwCVnZ for the d block, and aug-cc-pwCVnZ less its highest diffuse shell for the heavier p block, with core potentials from Cu on. The d block's outer cores and the heavier p block's d shells are correlated, and other cores are frozen. On 14 small reactions of ours, the local approximation was 0.014 eV (0.6% of their mean size) from canonical CCSD(T) on average, and at most 0.04 eV (3%), and bound every complex a little too weakly.", "water": "With outer waters, a water molecule's chemical potential is the step from (H₂O)₁₂ to (H₂O)₁₃, by the means of about 16 searches of each. Without them, it's that of one molecule in the continuum, at 55.34 mol/L.", "properties": "Charges, spins and Wiberg's bond orders are of ωB97M-V's orbitals in SMD, in intrinsic atomic orbitals that are built on the free atoms' Hartree–Fock orbitals. The frontier levels are that calculation's too, where the lowest empty one is often a diffuse state, and the dipole is about the centre of mass.", "tests": "Of 464 species that were searched again with twice the starts, 13 came out over 14 kJ/mol lower with outer waters, which is 2.5 powers of ten in a constant, and 13 as much higher. The largest fall was 25 kJ/mol. Of 925 searches of outer waters on ions that had several, 1 ended over 25 kJ/mol above their middle one, or the lower of two. Such a stray is left out, but wouldn't be noticed in a complex with a ligand, which nearly always has only one. In 189 reactions with no outer waters, ωB97M-V/def2-QZVPPD was 2.9 kJ/mol from the main method on average (4.2% of their free energies' mean size). In 189 reactions with no outer waters, ωB97M-V by Psi4 was 0.9 kJ/mol from the main method on average (1.3% of their free energies' mean size).", "runs": "The runs below include those on rival forms, whose warnings needn't apply to the forms that are used."}, "results": [{"model": "with 12 outer waters", "equation": "[Au(C₂O₄)(H₂O)₂]⁺ + C₂O₄²⁻ ⇌ [Au(C₂O₄)₂]⁻ + 2 H₂O", "known_error": "Against 553 binding constants that were measured, or follow from measured constants, ωB97M-V's values with 12 outer waters were 2.5 powers of ten off on average (50% of their mean size), with a mean error of +1.8. The other methods' average misses were: PBE0-D3(BJ) 3.3, r²SCAN-D4 2.9, CCSD(T) 2.5 (on 131). Between like-charged cases that differ only in the ion or the ligand, the 2741 changes were off by 67% of their measured mean size, and 92% of the 1754 of a power of ten or more had the right sign. Within one oxidation state, the 2708 changes were off by 67% of their measured mean size, and 92% of the 1736 of a power of ten or more had the right sign. The check of ωB97M-V, whose marks were 2 powers of ten, 50% and 85%, was missed. For the 172 with a ligand that we class, like this one, as binding by two donors, the mean error was +2.3, with a standard deviation of 1.8. For the 7 with this case's charges, the mean error was +0.3, with a standard deviation of 2.8. For the 9 with this ligand, the mean error was +1.9, with a standard deviation of 1.5. Too few have this ion to give an error for those.", "scatter": "Independent searches of one solute's outer waters scatter by about 6 kJ/mol, which here is a standard deviation of about 1.5 in the value.", "log₁₀ K of binding": {"ωB97M-V": 8.8, "PBE0-D3(BJ)": 6.2, "r²SCAN-D4": 7.3, "CCSD(T)": 9.4}, "agreement": "The 4 methods agree in sign, and span 3.2, or 36% of ωB97M-V's value. They share the structures and the model of the water, whose errors aren't in that spread."}, {"model": "with no outer waters", "equation": "[Au(C₂O₄)(H₂O)₂]⁺ + C₂O₄²⁻ ⇌ [Au(C₂O₄)₂]⁻ + 2 H₂O", "known_error": "Against 553 binding constants that were measured, or follow from measured constants, ωB97M-V's values with no outer waters were 9.3 powers of ten off on average (185% of their mean size), with a mean error of +9.3. The other methods' average misses were: PBE0-D3(BJ) 10.0, r²SCAN-D4 10.1, LC-ωPBE-D3(BJ) 10.4, CCSD(T) 9.1 (on 188). Between like-charged cases that differ only in the ion or the ligand, the 2741 changes were off by 121% of their measured mean size, and 93% of the 1754 of a power of ten or more had the right sign. Within one oxidation state, the 2708 changes were off by 120% of their measured mean size, and 93% of the 1736 of a power of ten or more had the right sign. The check of ωB97M-V, whose marks were 2 powers of ten, 50% and 85%, was missed. For the 172 with a ligand that we class, like this one, as binding by two donors, the mean error was +9.8, with a standard deviation of 4.6. For the 7 with this case's charges, the mean error was +9.1, with a standard deviation of 3.3. For the 9 with this ligand, the mean error was +8.8, with a standard deviation of 1.9. Too few have this ion to give an error for those.", "log₁₀ K of binding": {"ωB97M-V": 28.3, "PBE0-D3(BJ)": 29.4, "r²SCAN-D4": 30.3, "LC-ωPBE-D3(BJ)": 28.9, "CCSD(T)": 29.0}, "agreement": "The 5 methods agree in sign, and span 2.0, or 7% of ωB97M-V's value. They share the structures and the model of the water, whose errors aren't in that spread.", "in_another_continuum": {"ωB97M-V in C-PCM": 42.2}}], "free_energy's_parts_kJ_per_mol": {"ωB97M-V energy in a vacuum": -1290.4, "ωB97M-V SMD solvation": 1138.1, "B3LYP-D4 nuclear motion, with spin and symmetry": -9.3, "total with no outer waters": -161.7, "ωB97M-V change to the model with outer waters": 111.7, "total with 12 outer waters": -50.0}, "species": [{"species": "[Au(C₂O₄)(H₂O)₂]⁺", "spin": "singlet", "spins_tried": ["singlet"], "coordination_number": 4, "shape": "square planar", "opposite_each_other": ["H₂O and carboxyl O of C₂O₄", "H₂O and carboxyl O of C₂O₄"], "bonds_to_the_centre": [{"donor": "carboxyl O of C₂O₄", "B3LYP-D4_lengths_Å": [1.976, 1.978], "ωB97M-V_bond_orders": [0.49, 0.49]}, {"donor": "H₂O", "B3LYP-D4_lengths_Å": [2.053, 2.056], "ωB97M-V_bond_orders": [0.32, 0.32]}], "ωB97M-V_charges_e": {"Au": 1.54, "C₂O₄": -1.07, "H₂O, on average": 0.26}, "most_positive_proton": {"on": "O", "ωB97M-V_charge_e": 0.471, "B3LYP-D4_bond_length_Å": 0.979}, "ωB97M-V_levels_eV": {"highest filled": -10.96, "lowest empty": -2.33}, "ωB97M-V_dipole_D": 22.59, "ωB97M-V_SMD_solvation_energy_kJ_per_mol": -466.2, "CCSD_T1_diagnostic": 0.022, "B3LYP-D4_zero_point_energy_kJ_per_mol": 206.1, "symmetry_number": 2, "searched": {"relaxations by the learned potential": 220, "constitutions ranked by DFT": 14, "forms that DFT began to relax": 9}, "other_forms": [{"form": "[Au(C₂HO₄)(OH)(H₂O)₂]⁺", "spin": "singlet", "shape": "square planar", "donors": {"carboxyl O of C₂HO₄": 1, "H₂O": 2, "OH": 1}, "the_ligands'_movable_protons_are_on": {"carboxyl O": 1}, "free_energy_above_it_with_no_outer_waters_kJ_per_mol": {"ωB97M-V": 14.1, "PBE0-D3(BJ)": 15.8, "r²SCAN-D4": 19.8, "LC-ωPBE-D3(BJ)": 17.0}}], "forms_compared_with_outer_waters": {"about": "Each is from its own search, and as DFT left it. Their free energies are by ωB97M-V and the learned potential's vibrations, and are unsure by about 10 kJ/mol. ", "forms": [{"form": "[Au(C₂O₄)(H₂O)₂]⁺", "spin": "singlet", "shape": "square planar", "donors": {"carboxyl O of C₂O₄": 2, "H₂O": 2}, "free_energy_kJ_per_mol": 0}, {"form": "[Au(C₂HO₄)(OH)(H₂O)₂]⁺", "spin": "singlet", "shape": "square planar", "donors": {"carboxyl O of C₂HO₄": 1, "H₂O": 2, "OH": 1}, "the_ligands'_movable_protons_are_on": {"carboxyl O": 1}, "free_energy_kJ_per_mol": 12}]}, "its_clusters_with_outer_waters": [{"hydrogen_bonds_given_to_the_outer_waters": 4, "hydrogen_bonds_taken_from_them": 2, "ωB97M-V_charge_on_them_e": 0.55, "B3LYP-D4_bonds_to_the_centre_Å": {"carboxyl O of C₂O₄": [1.986, 2.001], "H₂O": [2.006, 2.01]}, "ωB97M-V_chemical_potential_less_that_with_no_outer_waters_kJ_per_mol": -62.2}]}, {"species": "C₂O₄²⁻", "spin": "singlet", "ωB97M-V_most_negative_donor's_charge_e": -0.78, "ωB97M-V_levels_eV": {"highest filled": -8.676, "lowest empty": 1.176}, "ωB97M-V_dipole_D": 0.0, "ωB97M-V_SMD_solvation_energy_kJ_per_mol": -932.7, "CCSD_T1_diagnostic": 0.0196, "B3LYP-D4_zero_point_energy_kJ_per_mol": 61.3, "symmetry_number": 4, "searched": {"relaxations by the learned potential": 176, "constitutions ranked by DFT": 1, "forms that DFT began to relax": 2}, "its_clusters_with_outer_waters": [{"hydrogen_bonds_given_to_the_outer_waters": 0, "hydrogen_bonds_taken_from_them": 8, "ωB97M-V_charge_on_them_e": -0.58, "ωB97M-V_chemical_potential_less_that_with_no_outer_waters_kJ_per_mol": -24.8}, {"hydrogen_bonds_given_to_the_outer_waters": 0, "hydrogen_bonds_taken_from_them": 8, "ωB97M-V_charge_on_them_e": -0.53, "ωB97M-V_chemical_potential_less_that_with_no_outer_waters_kJ_per_mol": -19.6}, {"hydrogen_bonds_given_to_the_outer_waters": 0, "hydrogen_bonds_taken_from_them": 8, "ωB97M-V_charge_on_them_e": -0.59, "ωB97M-V_chemical_potential_less_that_with_no_outer_waters_kJ_per_mol": -25.5}]}, {"species": "[Au(C₂O₄)₂]⁻", "spin": "singlet", "spins_tried": ["singlet"], "coordination_number": 4, "shape": "square planar", "bonds_to_the_centre": [{"donor": "carboxyl O of C₂O₄", "B3LYP-D4_lengths_Å": [2.007, 2.007, 2.008, 2.008], "ωB97M-V_bond_orders": [0.4, 0.4, 0.4, 0.4]}], "ωB97M-V_charges_e": {"Au": 1.5, "C₂O₄, on average": -1.25}, "ωB97M-V_levels_eV": {"highest filled": -10.531, "lowest empty": -1.559}, "ωB97M-V_dipole_D": 0.03, "ωB97M-V_SMD_solvation_energy_kJ_per_mol": -199.3, "CCSD_T1_diagnostic": 0.0209, "B3LYP-D4_zero_point_energy_kJ_per_mol": 140.6, "symmetry_number": 4, "searched": {"relaxations by the learned potential": 616, "constitutions ranked by DFT": 29, "forms that DFT began to relax": 8}, "B3LYP-D4_harmonic_wavenumbers_cm⁻¹": "44 67 91 119 126 206 236 241 326 346 347 365 401 469 469 575 588 591 618 782 821 832 833 894 906 1220 1246 1341 1369 1744 1748 1765 1780", "B3LYP-D4_atoms_Å": "Au 0.000 0.000 0.000; O -0.465 1.399 1.363; C 0.568 2.079 1.795; O 0.489 2.967 2.618; C 1.930 1.666 1.170; O 1.861 0.695 0.293; O 2.966 2.214 1.484; O 0.465 -1.400 -1.361; C -0.567 -2.083 -1.791; O -0.488 -2.972 -2.613; C -1.929 -1.672 -1.164; O -1.860 -0.696 -0.292; O -2.964 -2.225 -1.472", "its_clusters_with_outer_waters": [{"hydrogen_bonds_given_to_the_outer_waters": 0, "hydrogen_bonds_taken_from_them": 5, "ωB97M-V_charge_on_them_e": -0.17, "B3LYP-D4_bonds_to_the_centre_Å": {"carboxyl O of C₂O₄": [2.002, 2.007, 2.008, 2.008]}, "ωB97M-V_chemical_potential_less_that_with_no_outer_waters_kJ_per_mol": 8.1}], "the_first_cluster's_B3LYP-D4_atoms_Å": "Au 0.000 0.000 0.000; O -0.142 1.228 1.581; C 0.986 1.375 2.239; O 1.092 2.052 3.238; C 2.190 0.600 1.639; O 1.921 -0.104 0.573; O 3.298 0.657 2.140; O 0.132 -1.255 -1.562; C -1.036 -1.565 -2.053; O -1.200 -2.430 -2.897; C -2.218 -0.721 -1.523; O -1.914 0.124 -0.574; O -3.338 -0.831 -1.985; O -0.143 -5.031 -1.911; H -0.907 -5.202 -1.329; H -0.360 -4.179 -2.329; O -6.250 -4.656 -0.453; H -5.725 -4.894 -1.233; H -5.596 -4.607 0.285; O -7.362 -2.163 -0.660; H -6.969 -3.072 -0.632; H -7.655 -2.042 -1.575; O -2.040 -0.225 3.230; H -1.576 0.466 2.722; H -2.278 0.190 4.073; O -3.790 -1.824 1.772; H -4.366 -1.272 1.183; H -3.268 -1.205 2.329; O -0.096 -2.275 2.653; H -0.694 -1.587 3.005; H -0.536 -2.543 1.815; O -4.390 -4.485 1.572; H -4.177 -3.541 1.775; H -4.585 -4.908 2.421; O -1.610 -2.768 0.359; H -2.424 -2.437 0.804; H -1.848 -3.667 0.053; O -5.338 -0.425 0.015; H -6.075 -1.030 -0.247; H -4.721 -0.442 -0.743; O -3.673 -3.958 -2.713; H -4.378 -3.347 -2.449; H -2.900 -3.378 -2.863; O -2.657 -5.279 -0.495; H -3.255 -5.148 0.273; H -3.125 -4.869 -1.260; O 4.265 2.118 4.387; H 3.843 1.653 3.637; H 3.534 2.579 4.824"}], "run_times": ["a search by a learned potential (OrbMol-v2, with a cheap continuum), with single points and forces by B3LYP-D4 in C-PCM water in PySCF, 2 runs (19 atoms): 173 to 382 s each on 16 vCPUs (AMD EPYC, Intel Xeon).", "relaxation of the likeliest forms by B3LYP-D4 in C-PCM water, in PySCF, 3 runs (16 to 19 atoms): 425 to 558 s each on 8 vCPUs (AMD EPYC, Intel Xeon).", "a search by a learned potential (OrbMol-v2, with a cheap continuum), with single points by B3LYP-D4 in C-PCM water in PySCF, 2 runs (3 to 6 atoms): 18 to 52 s each on 8 vCPUs (AMD EPYC).", "relaxation of the likeliest forms by B3LYP-D4 in C-PCM water, in PySCF, 2 runs (3 to 6 atoms): 17 to 27 s each on 4 vCPUs (AMD EPYC).", "vibrations by B3LYP-D4 in C-PCM water, in PySCF, 2 runs (3 to 6 atoms): 5 to 36 s each on 4 vCPUs (AMD EPYC).", "def2-TZVPD single points in PySCF, in four functionals in SMD water, and in ωB97M-V also in C-PCM and a vacuum, 8 runs (3 to 16 atoms): 11 to 648 s each on 4 vCPUs (AMD EPYC, Intel Xeon).", "vibrations by B3LYP-D4 in C-PCM water, in PySCF, 3 runs (13 to 16 atoms): 178 to 347 s each on 16 vCPUs (AMD EPYC).", "a search of outer waters by a learned potential (OrbMol-v2, with a cheap continuum), 6 runs (42 to 52 atoms): 415 to 1,111 s each on 32 vCPUs (AMD EPYC, Intel Xeon).", "relaxation with outer waters by B3LYP-D4 in C-PCM water, in PySCF, 7 runs (42 to 52 atoms): 591 to 2,362 s each on 16 vCPUs (AMD EPYC, Intel Xeon).", "def2-TZVPD single points in PySCF, in three functionals in SMD water, 4 runs (42 to 49 atoms): 539 to 1,675 s each on 16 vCPUs (AMD EPYC, Intel Xeon).", "def2-TZVPD single points in PySCF, in three functionals in SMD water, 2 runs (49 to 52 atoms): 1,071 to 1,389 s each on 32 vCPUs (AMD EPYC, Intel Xeon).", "vibrations with outer waters by B3LYP-D4 in C-PCM water, in PySCF, 7 runs (42 to 49 atoms): 1,340 to 2,271 s each on 32 vCPUs (AMD EPYC, Intel Xeon).", "a search by a learned potential (OrbMol-v2, with a cheap continuum and a closed-shell stand-in for the centre), with single points and forces by B3LYP-D4 in C-PCM water in PySCF (19 atoms): 720 s on 16 vCPUs (AMD EPYC).", "a search of outer waters by a learned potential (OrbMol-v2, with a cheap continuum), with a closed-shell stand-in for the centre (49 atoms): 626 s on 32 vCPUs (Intel Xeon)."]}